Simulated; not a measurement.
{"formula": "GaPSe4", "space_group": "I-4", "property": "band gap", "method": {"name": "HSE06, without phonons or spin–orbit coupling, but for the values that name the coupling", "program": "dft", "known_error": "In our tests on 150 semiconductors to which it gave 1 to 4 eV, HSE06 missed the measured gap by 0.3 eV on average, and was up to about 1 eV too narrow in ionic ones."}, "notes": ["Coordinates of k are in the reciprocal axes of the conventional cell."], "structure": {"cell": {"a": 5.757, "c": 9.322}, "sites": [["Ga", "2a", 0, 0, 0], ["P", "2c", 0, 0.5, 0.25], ["Se", "8g", 0.2216, 0.2583, 0.3746]], "relaxed_in": "r²SCAN+rVV10", "starting_structure": "a calculated one from the Open Quantum Materials Database"}, "values": {"band_gap_eV": 2.24, "gap_type": "indirect", "valence_top_at": "zone-boundary point k = (0.5, 0.5, 0)", "conduction_bottom_at": "zone-boundary point k = (0, 0, 1)", "least_direct_gap_eV": 2.83, "least_direct_gap_at": "zone-boundary point k = (0, 0, 1)", "band_gap_with_spin_orbit_eV": 2.24}, "ground_state": {"method": "r²SCAN+rVV10", "program": "dft", "energy_above_hull_meV_per_atom": 0, "band_gap_eV": 1.64, "magnetic_order": "none"}, "notes_on_the_results": {"notes": ["Spin–orbit coupling doesn't change the gap in r²SCAN on this structure, and so is taken not to change HSE06's."]}, "run_times": {"this_property": ["HSE06 single point with band energies (6 atoms, 4×4×4 k-mesh, bands at 2 k-points): 15 s on 16 vCPUs (AMD EPYC).", "r²SCAN single point, 2 runs (6 atoms): 7 s (4×4×4 k-mesh) and 11 s (245 k-points) on 4 vCPUs (AMD EPYC).", "r²SCAN single point with band energies, 2 runs (6 atoms, 4×4×4 k-mesh): 8 s (bands at 21 k-points) and 13 s (bands at 64 k-points) on 4 vCPUs (AMD EPYC).", "r²SCAN+SOC single point with band energies (6 atoms, 4×4×4 k-mesh, with a search for the band edges over many further k-points): 15 s on 16 vCPUs (AMD EPYC).", "Together these used 11 vCPU-minutes.", "Of these, the runs added for a study of the band edges with spin–orbit coupling (methods run: r²SCAN, r²SCAN+SOC) used 6.6 vCPU-minutes.", "A calculation may also rest on runs that weren't added for it."]}}